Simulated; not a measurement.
{"formula": "Cu2In2TeS3", "space_group": "C2", "property": "band gap", "method": {"name": "HSE06, without phonons or spin–orbit coupling, but for the values that name the coupling", "program": "dft", "known_error": "In our tests on 80 compounds of Cu or Ag, HSE06 missed the measured gap by 0.35 eV on average, and was usually too narrow."}, "notes": ["The change that spin–orbit coupling makes to the gap is from HSE06 made self-consistent with it.", "The remaining notes are on the crystal's structure and ground state.", "The ground state's two gaps alone don't show whether spin–orbit coupling has inverted the bands."], "values": {"band_gap_eV": 1.04, "gap_type": "direct", "valence_top_at": "Γ", "conduction_bottom_at": "Γ", "least_direct_gap_eV": 1.04, "band_gap_with_spin_orbit_eV": 0.99, "least_direct_gap_with_spin_orbit_eV": 0.99}, "structure": {"cell": {"a": 12.771, "b": 5.715, "c": 5.68, "beta": 116.22}, "sites": [["Cu", "4c", 0.1384, 0, 0.4157], ["In", "4c", 0.1297, 0.46, 0.8648], ["Te", "2a", 0, 0.7702, 0], ["S", "2b", 0, 0.1978, 0.5], ["S", "4c", 0.2499, 0.7286, 0.7256]], "relaxed_in": "r²SCAN", "starting_structure": "a calculated one from the Open Quantum Materials Database"}, "ground_state": {"method": "r²SCAN", "program": "dft", "energy_above_hull_meV_per_atom": 29, "band_gap_eV": 0.33, "band_gap_with_spin_orbit_eV": 0.32, "magnetic_order": "none"}, "run_times": {"this_property": ["HSE06 single point, 2 runs (8 atoms): 42 s (60 k-points) and 72 s (75 k-points) on 16 vCPUs.", "HSE06+SOC single point (8 atoms, 60 k-points): 4.6 min on 16 vCPUs (AMD EPYC).", "Together these used 1.7 vCPU-hours."]}}